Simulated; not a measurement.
{"fragment": "SiH2CH3", "formula": "SiCH5", "covered_by": "Pt*, 28 in the cell, or 17.7 a nm²", "face": "PtSi(011)", "about": "Part of a network of reactions for the thermal atomic layer deposition of PtSi on itself. The slab was cut from the crystal at rev-vdW-DF2's lattice (a = 5.657, b = 3.626, c = 5.967 Å), and is 8.2 Å thick, with its lowest 50% of atoms held and Si outermost. In rev-vdW-DF2 it had the lowest surface energy of 37 endings of 9 low-index faces that aren't polar, each in its smallest cell, at chemical potentials midway between those of the film's equilibria with its two neighbouring solids. In rev-vdW-DF2's tests of this slab with Cl, CO and an adatom, a finer k-mesh than the energies' moved an energy of adsorption by up to 0.02 eV (1.4%), and more held layers by 0.11 eV (9.7%), where the percentages are of those energies' mean size.", "method": "Plane-wave PAW DFT in our DFT code. rev-vdW-DF2 made the structures and vibrations, from starts that learned potentials proposed, and r²SCAN+rVV10, optB88-vdW and RPBE are single points on those structures. optB88-vdW is close kin to rev-vdW-DF2, so their agreement shows little. RPBE has no dispersion, so it binds large fragments too weakly, to the slab and to each other. A star marks what is adsorbed. Energies are electronic, with no zero-point energy unless they say so. PET-MAD ran with D3 dispersion. The slab is Pt48Si48, with its lowest 48 atoms held, in a cell of 1.58 nm² by 27.5 Å, with a dipole correction. Its k-mesh is 2×2 shifted for structures and 2×2 shifted for energies, which are extrapolated from a Gaussian smearing of 0.2 eV. Each energy had a search for lower electronic states. rev-vdW-DF2's also tested for a magnet, and the other methods have spin only where it found one. In a bond or a structure the slab's atoms are marked (s) and the layer's (l), and z is from the slab's highest atom under the layer alone. Atoms count as bonded within 1.22 times the sum of their covalent radii plus 0.1 Å, and hollows of different stacking aren't told apart. Wavenumbers are with the slab held still, so by the reduced mass the stretch of a bond to one of its atoms is too low, by up to about half where that atom is much the lighter. The layer is held still too, so the stretch of a heavy atom's bond to one of its light atoms can be several times too low. The layer serves as the surface. Its atoms stay near their places in the lowest arrangement found in which all touch the slab, and none of the slab's moves by over about 1.8 Å. Each energy is taken against that layer alone. Whatever the equation names is added to the whole layer. Whether such a layer would form, or last at a process's temperature, isn't tested here.", "the_layer_alone_in_rev-vdW-DF2": {"copies_by_their_bonds": {"Pt to 1 Si": 14, "Pt to 1 Pt and 2 Si": 4, "Pt to 2 Pt and 1 Si": 4, "Pt to 1 Pt and 1 Si": 4, "Pt to 3 Pt and 2 Si": 2}, "contacts_of_bonding_length_between_copies": {"Pt–Pt": 84}, "it_rebuilds_the_face": "It moves atoms of the slab by up to about 1.1 Å."}, "known_errors": ["Against 9 binding energies of H, O and small molecules on Ru, Rh and Ir, derived from measurements, the mean absolute error was 0.33 eV (29% of the mean size) in rev-vdW-DF2, 0.49 (43%) in r²SCAN+rVV10, 0.33 (29%) in optB88-vdW and 0.29 (25%) in RPBE. In rev-vdW-DF2, all of them were too strong. RPBE's error is mostly that of NH₃ and two alkanes, which it binds too weakly or not at all. In rev-vdW-DF2, 7 differences between them of over 0.2 eV (0.61 on average) were 25% off, and 100% had the right sign. So rev-vdW-DF2 missed our pass mark (0.2 eV and 25%, with differences under 50% off and 85% right in sign). Trends between faces are barely tested. No measured case had a halogen, a precursor or a large ligand, or was on Mo or a compound.", "That check is of clean faces. Among spectators only two values were checked, water's binding among O on Ru and CO's barrier to burning among O on Rh (with 0.44 of a layer, against the measured 0.5), and the mean absolute error was 0.18 eV (20% of the mean size) in rev-vdW-DF2, 0.33 (37%) in r²SCAN+rVV10, 0.18 (21%) in optB88-vdW and 0.27 (30%) in RPBE. These are too few for a pass.", "A lower arrangement may exist. A fragment that is no step's reactant has seldom had such a start.", "Of 161 random states and tops on covered faces, a search twice as long from another seed found one lower by over 0.1 eV for 29 (18%), by 1.12 eV at most, and only a higher one for 25. It found one for 1 of the 2 that had none.", "In 14 random cases with no spin in the narrower cells, VASP's r²SCAN+rVV10 gave the saddles' heights over their two ends within 0.008 eV of this program's on average (1.0% of their mean size), and 0.04 eV at worst."], "search": "The learned potential PET-MAD relaxed 40 starts, and then 16 changes to the lowest. Another learned potential relaxed the lowest again, with more starts. DFT relaxed 6 of the proposed structures.", "reaction": "CH4(g) + SiH4(g) → SiH2CH3* + 1.5 H2(g)", "its_energy_eV": {"covered": {"rev-vdW-DF2": -0.91, "r²SCAN+rVV10": -1.11, "optB88-vdW": -0.81, "RPBE": -0.02, "range": "1.09 eV, 153% of their mean size (0.30 eV without RPBE)", "signs": "too near zero to tell"}, "clean": {"rev-vdW-DF2": -0.77, "r²SCAN+rVV10": -0.92, "optB88-vdW": -0.8, "RPBE": -0.23}}, "rise_from_the_clean_face_eV": {"rev-vdW-DF2": -0.13, "r²SCAN+rVV10": -0.19, "optB88-vdW": -0.01, "RPBE": 0.21, "range": "0.40 eV, 296% of their mean size (0.18 eV without RPBE)", "signs": "differ, but only by RPBE's"}, "in_rev-vdW-DF2": {"bonded": "Si to 2 Pt; H to 1 Pt", "bonded_on_the_clean_face": "Si to 1 Si", "bonds_to_the_slab_Å": {"Si5–Pt(l)": [2.39, 2.44], "H6–Pt(l)": [1.79]}, "own_bonds_Å": {"C1–H2": 1.1, "C1–H3": 1.1, "C1–H4": 1.1, "C1–Si5": 1.88, "Si5–H6": 1.72, "Si5–H7": 1.5}, "bader_charge_e": 0.68, "bader_charges_e": {"C1": -0.72, "H2": 0.03, "H3": 0.04, "H4": 0.03, "Si5": 2.34, "H6": -0.39, "H7": -0.63}, "work_function_eV": {"the_layer_alone": 5.58, "with_it": 5.25}, "wavenumbers_cm-1": "47 90 141 172 185 269 417 634 664 706 720 881 970 1227 1386 1392 1425 2121 2933 3009 3029", "structure_Å": "C1 0.00 0.00 4.33; H2 -0.18 1.04 4.63; H3 0.96 -0.05 3.81; H4 0.05 -0.62 5.24; Si5 -1.43 -0.60 3.27; H6 -1.00 -2.24 3.02; H7 -2.63 -0.75 4.15; Pt(l) -1.53 -2.06 1.32; Pt(l) -2.02 0.64 1.31"}, "doubts": ["Some of these results are doubtful; see the notes after them."], "notes_on_the_results": {"doubts": ["In rev-vdW-DF2 3 of 6 starts of SiH2CH3* didn't stay as they were. The lowest of those became SiCH3* + 2 H*, 1.59 eV below the given state, which may be short-lived."]}, "run_times": ["a search for a fragment's layers with the learned potential PET-MAD (128 atoms): 9,086 s on 16 vCPUs (AMD EPYC).", "anneals by molecular dynamics, and relaxations with a learned potential, and not DFT (124 atoms): 121 s on one shared H100.", "relaxations with a learned potential, and not DFT, 2 runs (124 to 131 atoms): 1 to 15 s each on one shared H100.", "rev-vdW-DF2 relaxation of a slab in our DFT code, 11 runs (124 to 131 atoms): 215 to 1,155 s each on 16 vCPUs (AMD EPYC, Intel Xeon).", "rev-vdW-DF2 single point on a slab in our DFT code, with a search for lower electronic states, 4 runs (124 to 131 atoms): 82 to 1,051 s each on 16 vCPUs (AMD EPYC, Intel Xeon).", "a search for a fragment's poses with the learned potential PET-MAD (131 atoms): 496 s on 16 vCPUs (Intel Xeon).", "r²SCAN+rVV10 single point on a slab in our DFT code, with a search for lower electronic states, 2 runs (124 to 131 atoms): 641 to 766 s each on 16 vCPUs (Intel Xeon).", "optB88-vdW single point on a slab in our DFT code, with a search for lower electronic states, 2 runs (124 to 131 atoms): 97 to 150 s each on 16 vCPUs (AMD EPYC, Intel Xeon).", "RPBE single point on a slab in our DFT code, with a search for lower electronic states, 2 runs (124 to 131 atoms): 66 to 110 s each on 16 vCPUs (Intel Xeon).", "rev-vdW-DF2 force constants of an adsorbate by finite differences in our DFT code, 2 runs (131 atoms): 1,054 to 2,873 s each on 16 vCPUs (Intel Xeon)."]}